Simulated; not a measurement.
{"fragment": "CH3CCH", "formula": "C3H4", "covered_by": "Al*, 12 in the cell, or 12.8 a nm²", "face": "NiAl(110)", "about": "Part of a network of reactions for the thermal atomic layer deposition of NiAl on itself. The slab was cut from the crystal at rev-vdW-DF2's lattice (a = 2.881 Å), and is 6.2 Å thick, with its lowest 50% of atoms held and Al and Ni outermost. In rev-vdW-DF2 it had the lowest surface energy of 8 endings of 5 low-index faces that aren't polar, each in its smallest cell, at chemical potentials midway between those of the film's equilibria with its two neighbouring solids. In rev-vdW-DF2's tests of this slab with Cl, CO and an adatom, a finer k-mesh than the energies' moved an energy of adsorption by up to 0.02 eV (1.2%), a wider cell (where the site was the same) by 0.01 eV (1.1%), and more held layers by 0.04 eV (2.9%), where the percentages are of those energies' mean size.", "method": "Plane-wave PAW DFT in our DFT code. rev-vdW-DF2 made the structures and vibrations, from starts that learned potentials proposed, and r²SCAN+rVV10, optB88-vdW and RPBE are single points on those structures. optB88-vdW is close kin to rev-vdW-DF2, so their agreement shows little. RPBE has no dispersion, so it binds large fragments too weakly, to the slab and to each other. A star marks what is adsorbed. Energies are electronic, with no zero-point energy unless they say so. PET-MAD ran with D3 dispersion. The slab is Al32Ni32, with its lowest 32 atoms held, in a cell of 0.94 nm² by 25 Å, with a dipole correction. Its k-mesh is 2×2 shifted for structures and 3×3 for energies, which are extrapolated from a Gaussian smearing of 0.2 eV. Each energy had a search for lower electronic states. rev-vdW-DF2's also tested for a magnet, and the other methods have spin only where it found one. In a bond or a structure the slab's atoms are marked (s) and the layer's (l), and z is from the slab's highest atom under the layer alone. Atoms count as bonded within 1.22 times the sum of their covalent radii plus 0.1 Å, and hollows of different stacking aren't told apart. Wavenumbers are with the slab held still, so by the reduced mass the stretch of a bond to one of its atoms is too low, by up to about half where that atom is much the lighter. The layer is held still too, so the stretch of a heavy atom's bond to one of its light atoms can be several times too low. The layer serves as the surface. Its atoms stay near their places in the lowest arrangement found in which all touch the slab, and none of the slab's moves by over about 1.8 Å. Each energy is taken against that layer alone. Whatever the equation names is added to the whole layer. Whether such a layer would form, or last at a process's temperature, isn't tested here.", "the_layer_alone_in_rev-vdW-DF2": {"copies_by_their_bonds": {"Al to 2 Al and 2 Ni": 8, "Al to 2 Al": 4}, "contacts_of_bonding_length_between_copies": {"Al–Al": 24}}, "known_errors": ["Against 9 binding energies of H, O and small molecules on Ru, Rh and Ir, derived from measurements, the mean absolute error was 0.33 eV (29% of the mean size) in rev-vdW-DF2, 0.49 (43%) in r²SCAN+rVV10, 0.33 (29%) in optB88-vdW and 0.29 (25%) in RPBE. In rev-vdW-DF2, all of them were too strong. RPBE's error is mostly that of NH₃ and two alkanes, which it binds too weakly or not at all. In rev-vdW-DF2, 7 differences between them of over 0.2 eV (0.61 on average) were 25% off, and 100% had the right sign. So rev-vdW-DF2 missed our pass mark (0.2 eV and 25%, with differences under 50% off and 85% right in sign). Trends between faces are barely tested. No measured case had a halogen, a precursor or a large ligand, or was on Mo or a compound.", "That check is of clean faces. Among spectators only two values were checked, water's binding among O on Ru and CO's barrier to burning among O on Rh (with 0.44 of a layer, against the measured 0.5), and the mean absolute error was 0.18 eV (20% of the mean size) in rev-vdW-DF2, 0.33 (37%) in r²SCAN+rVV10, 0.18 (21%) in optB88-vdW and 0.27 (30%) in RPBE. These are too few for a pass.", "A lower arrangement may exist. A fragment that is no step's reactant has seldom had such a start.", "Of 161 random states and tops on covered faces, a search twice as long from another seed found one lower by over 0.1 eV for 29 (18%), by 1.12 eV at most, and only a higher one for 25. It found one for 1 of the 2 that had none.", "In 14 random cases with no spin in the narrower cells, VASP's r²SCAN+rVV10 gave the saddles' heights over their two ends within 0.008 eV of this program's on average (1.0% of their mean size), and 0.04 eV at worst."], "search": "The learned potential PET-MAD relaxed 112 starts, and then 64 changes to the lowest. Another learned potential relaxed the lowest again, with more starts. DFT relaxed 3 of the proposed structures.", "reaction": "CH3CCH(g) → CH3CCH*", "its_energy_eV": {"covered": {"rev-vdW-DF2": -1.83, "r²SCAN+rVV10": -2.06, "optB88-vdW": -1.81, "RPBE": -1.09, "range": "0.97 eV, 57% of their mean size (0.25 eV without RPBE)", "signs": "agree"}, "clean": {"rev-vdW-DF2": -2.01, "r²SCAN+rVV10": -2.29, "optB88-vdW": -1.94, "RPBE": -1.13}}, "rise_from_the_clean_face_eV": {"rev-vdW-DF2": 0.18, "r²SCAN+rVV10": 0.23, "optB88-vdW": 0.13, "RPBE": 0.04, "range": "0.19 eV, 131% of their mean size (0.10 eV without RPBE)", "signs": "agree"}, "in_rev-vdW-DF2": {"bonded": "C to 3 Al (×2)", "bonded_on_the_clean_face": "C to 1 Al and 2 Ni (×2)", "bonds_to_the_slab_Å": {"C1–Al(l)": [2.0, 2.24, 2.27], "C3–Al(l)": [2.01, 2.26, 2.32]}, "own_bonds_Å": {"C1–H2": 1.1, "C1–C3": 1.45, "C3–C4": 1.51, "C4–H5": 1.1, "C4–H6": 1.1, "C4–H7": 1.1}, "bader_charge_e": "not given, as its basins were doubtful", "work_function_eV": {"the_layer_alone": 4.4, "with_it": 3.93}, "wavenumbers_cm-1": "39 104 180 202 290 326 372 595 803 912 977 1007 1152 1197 1347 1420 1425 2912 2959 2964 2999", "structure_Å": "C1 0.00 0.00 3.61; H2 -0.30 -0.42 4.58; C3 0.88 1.15 3.65; C4 1.28 1.70 5.00; H5 0.41 2.11 5.53; H6 1.70 0.91 5.64; H7 2.03 2.50 4.91; Al(l) 1.91 -0.49 2.48; Al(l) -0.65 -0.96 1.97; Al(l) -1.08 1.61 2.49; Al(l) 1.49 2.08 1.97"}, "run_times": ["a search for a fragment's layers with the learned potential PET-MAD (84 atoms): 852 s on 16 vCPUs (AMD EPYC).", "anneals by molecular dynamics, and relaxations with a learned potential, and not DFT (76 atoms): 113 s on one shared H100.", "relaxations with a learned potential, and not DFT, 2 runs (76 to 83 atoms): 1 to 28 s each on one shared H100.", "rev-vdW-DF2 relaxation of a slab in our DFT code, 8 runs (76 to 83 atoms): 21 to 255 s each on 16 vCPUs (AMD EPYC, Intel Xeon).", "rev-vdW-DF2 single point on a slab in our DFT code, with a search for lower electronic states, 5 runs (76 to 83 atoms): 26 to 256 s each on 16 vCPUs (AMD EPYC, Intel Xeon).", "a search for a fragment's poses with the learned potential PET-MAD (83 atoms): 527 s on 16 vCPUs (AMD EPYC).", "r²SCAN+rVV10 single point on a slab in our DFT code, with a search for lower electronic states, 2 runs (76 to 83 atoms): 94 to 98 s each on 16 vCPUs (AMD EPYC).", "optB88-vdW single point on a slab in our DFT code, with a search for lower electronic states, 2 runs (76 to 83 atoms): 43 to 75 s each on 16 vCPUs (AMD EPYC, Intel Xeon).", "RPBE single point on a slab in our DFT code, with a search for lower electronic states, 2 runs (76 to 83 atoms): 23 to 41 s each on 16 vCPUs (AMD EPYC).", "rev-vdW-DF2 force constants of an adsorbate by finite differences in our DFT code, 2 runs (83 atoms): 206 to 414 s each on 16 vCPUs (AMD EPYC, Intel Xeon)."]}